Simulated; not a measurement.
{"fragment": "CH3", "formula": "CH3", "covered_by": "I*, 8 in the cell, or 5.2 a nm²", "face": "NbSi₂(10-12)", "about": "Part of a network of reactions for the thermal atomic layer deposition of NbSi2 on itself. The slab was cut from the crystal at rev-vdW-DF2's lattice (a = 4.810, c = 6.607 Å), and is 7.6 Å thick, with its lowest 52% of atoms held and Si outermost. In rev-vdW-DF2 it had the lowest surface energy, by only 1 to 3%, of 24 endings of 6 low-index faces that aren't polar, each in its smallest cell, at chemical potentials midway between those of the film's equilibria with its two neighbouring solids. In rev-vdW-DF2's tests of this slab with Cl, CO and an adatom, a finer k-mesh than the energies' moved an energy of adsorption by up to 0.006 eV (0.5%), a wider cell (where the site was the same) by 0.01 eV (1.0%), and more held layers by 0.03 eV (2.5%), where the percentages are of those energies' mean size.", "method": "Plane-wave PAW DFT in our DFT code. rev-vdW-DF2 made the structures and vibrations, from starts that learned potentials proposed, and r²SCAN+rVV10, optB88-vdW and RPBE are single points on those structures. optB88-vdW is close kin to rev-vdW-DF2, so their agreement shows little. RPBE has no dispersion, so it binds large fragments too weakly, to the slab and to each other. A star marks what is adsorbed. Energies are electronic, with no zero-point energy unless they say so. PET-MAD ran with D3 dispersion. The slab is Nb27Si60, with its lowest 45 atoms held, in a cell of 1.53 nm² by 22.5 Å, with a dipole correction. Its k-mesh is 2×2 shifted for structures and 3×3 shifted for energies, which are extrapolated from a Gaussian smearing of 0.2 eV. Each energy had a search for lower electronic states. rev-vdW-DF2's also tested for a magnet, and the other methods have spin only where it found one. In a bond or a structure the slab's atoms are marked (s) and the layer's (l), and z is from the slab's highest atom under the layer alone. Atoms count as bonded within 1.22 times the sum of their covalent radii plus 0.1 Å, and hollows of different stacking aren't told apart. Wavenumbers are with the slab held still, so by the reduced mass the stretch of a bond to one of its atoms is too low, by up to about half where that atom is much the lighter. The layer is held still too, so the stretch of a heavy atom's bond to one of its light atoms can be several times too low. The layer's copies are spectators, and whatever the equation names is added to them. Every structure has that same count, which stay whole on the slab but are arranged anew, and its energy is taken against the layer alone, as its own search arranged it, which needn't be the lowest way. What is added can squeeze the spectators into the rest of a small cell, which can cost more than on a wide face at this coverage. Only a metal atom that is added, bare or in a complex, may bond to spectators, and not if one of its ligands is their like. Any other bond to one counts as another species, and so as another step. Whether such a layer would form, or last at a process's temperature, isn't tested here.", "the_layer_alone_in_rev-vdW-DF2": {"copies_by_their_bonds": {"I to 1 Nb and 1 Si": 6, "I to 1 Si": 2}}, "known_errors": ["Against 9 binding energies of H, O and small molecules on Ru, Rh and Ir, derived from measurements, the mean absolute error was 0.33 eV (29% of the mean size) in rev-vdW-DF2, 0.49 (43%) in r²SCAN+rVV10, 0.33 (29%) in optB88-vdW and 0.29 (25%) in RPBE. In rev-vdW-DF2, all of them were too strong. RPBE's error is mostly that of NH₃ and two alkanes, which it binds too weakly or not at all. In rev-vdW-DF2, 7 differences between them of over 0.2 eV (0.61 on average) were 25% off, and 100% had the right sign. So rev-vdW-DF2 missed our pass mark (0.2 eV and 25%, with differences under 50% off and 85% right in sign). Trends between faces are barely tested. No measured case had a halogen, a precursor or a large ligand, or was on Mo or a compound.", "That check is of clean faces. Among spectators only two values were checked, water's binding among O on Ru and CO's barrier to burning among O on Rh (with 0.44 of a layer, against the measured 0.5), and the mean absolute error was 0.18 eV (20% of the mean size) in rev-vdW-DF2, 0.33 (37%) in r²SCAN+rVV10, 0.18 (21%) in optB88-vdW and 0.27 (30%) in RPBE. These are too few for a pass.", "A lower arrangement may exist. A fragment that is no step's reactant has seldom had such a start.", "Of 161 random states and tops on covered faces, a search twice as long from another seed found one lower by over 0.1 eV for 29 (18%), by 1.12 eV at most, and only a higher one for 25. It found one for 1 of the 2 that had none.", "In 14 random cases with no spin in the narrower cells, VASP's r²SCAN+rVV10 gave the saddles' heights over their two ends within 0.008 eV of this program's on average (1.0% of their mean size), and 0.04 eV at worst."], "search": "The learned potential PET-MAD relaxed 118 starts, and then 64 changes to the lowest. Some were set aside, as it bonded to a spectator (14 starts). Another learned potential relaxed the lowest again. DFT relaxed 3 of the proposed structures.", "reaction": "CH3(g) → CH3*", "its_energy_eV": {"covered": {"rev-vdW-DF2": -2.58, "r²SCAN+rVV10": -2.48, "optB88-vdW": -2.59, "RPBE": -2.09, "range": "0.50 eV, 21% of their mean size (0.11 eV without RPBE)", "signs": "agree"}, "clean": {"rev-vdW-DF2": -2.55, "r²SCAN+rVV10": -2.52, "optB88-vdW": -2.48, "RPBE": -2.03}}, "rise_from_the_clean_face_eV": {"rev-vdW-DF2": -0.03, "r²SCAN+rVV10": 0.04, "optB88-vdW": -0.11, "RPBE": -0.06, "range": "0.15 eV, of values near zero (0.15 eV without RPBE)", "signs": "differ"}, "in_rev-vdW-DF2": {"bonded": "C to 1 Si", "bonded_on_the_clean_face": "C to 1 Nb and 1 Si; H to 1 Nb", "bonds_to_the_slab_Å": {"C1–Si(s)": [1.9]}, "own_bonds_Å": {"C1–H2": 1.1, "C1–H3": 1.1, "C1–H4": 1.1}, "bader_charge_e": -0.63, "bader_charges_e": {"C1": -0.7, "H2": 0.03, "H3": 0.02, "H4": 0.03}, "work_function_eV": {"the_layer_alone": 4.75, "with_it": 4.75}, "to_the_nearest_spectators_Å": ["H3–I(l) 3.17", "C1–I(l) 3.71", "H2–I(l) 3.84"], "structure_Å": "C1 0.00 0.00 1.87; H2 -0.88 -0.50 2.29; H3 0.87 -0.66 1.96; H4 0.19 0.92 2.44; Si(s) -0.30 0.45 0.05; I(l) 3.98 -0.92 1.40; I(l) -3.35 1.59 1.84; I(l) -3.06 -3.67 2.45"}, "run_times": ["a search for a fragment's layers with the learned potential PET-MAD (103 atoms): 1,825 s on 16 vCPUs (AMD EPYC).", "anneals by molecular dynamics, and relaxations with a learned potential, and not DFT (95 atoms): 102 s on one shared H100.", "relaxations with a learned potential, and not DFT, 2 runs (95 to 99 atoms): 1 to 2 s each on one shared H100.", "rev-vdW-DF2 relaxation of a slab in our DFT code, 8 runs (95 to 99 atoms): 75 to 137 s each on 16 vCPUs (AMD EPYC, Intel Xeon).", "rev-vdW-DF2 single point on a slab in our DFT code, with a search for lower electronic states, 4 runs (95 to 99 atoms): 28 to 436 s each on 16 vCPUs (AMD EPYC).", "a search for a fragment's poses with the learned potential PET-MAD (91 atoms): 229 s on 16 vCPUs (Intel Xeon).", "a search for a fragment's poses among spectators with the learned potential PET-MAD (99 atoms): 407 s on 16 vCPUs (Intel Xeon).", "r²SCAN+rVV10 single point on a slab in our DFT code, with a search for lower electronic states, 2 runs (95 to 99 atoms): 133 to 211 s each on 16 vCPUs (AMD EPYC).", "optB88-vdW single point on a slab in our DFT code, with a search for lower electronic states, 2 runs (95 to 99 atoms): 49 to 86 s each on 16 vCPUs (AMD EPYC).", "RPBE single point on a slab in our DFT code, with a search for lower electronic states, 2 runs (95 to 99 atoms): 45 to 49 s each on 16 vCPUs (AMD EPYC).", "rev-vdW-DF2 force constants of an adsorbate by finite differences in our DFT code (99 atoms): 466 s on 16 vCPUs (Intel Xeon)."]}